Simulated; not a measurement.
{"formula": "CuIn2SeS3", "space_group": "P1", "property": "magnetic ground state among collinear orders", "method": {"name": "r²SCAN", "program": "dft", "known_error": "On metals with no moment on V to Ni or in an f shell in our tests, it told rightly whether a magnet has a net moment or is an antiferromagnet in 4 of 7, gave moments to 7 of 18 that have no magnetic order, and made weak magnets' moments several times too large. Its competing phases and elements may have used any of our builds. Put on one zero, their energies agreed within 0.13 meV per atom in nine of ten, but about one magnetic run in fifty ended in another state."}, "notes": ["The moments are spins alone, and a site's is that within a sphere whose radius is about 0.4 of its atom's shortest bond.", "A label such as S1 counts that element's sites, in the structure's order."], "caution": "Some of these results are doubtful; see the notes after them.", "values": {"magnetic_order": "ferromagnetic", "kind_of_order_is_decided_in_this_method": true, "net_moment_μB_per_formula_unit": 0.9, "magnetisation_T": 0.062, "site_moments_μB": {"Cu": 0.32, "Se": 0.12, "S1": 0.1, "S2": 0.08, "S3": 0.07}, "spin_polarisation_at_fermi_level_percent": -56, "list_of_orders": [{"order": "parallel spins", "energy_meV_per_magnetic_atom": 0}, {"order": "spins opposed in all of the Cu–Cu pairs at 5.33 Å, all at 5.59 Å, half at 6.82 Å and all at 6.91 Å", "energy_meV_per_magnetic_atom": 4.6}, {"order": "spins opposed in none of the Cu–Cu pairs at 5.33 Å, all at 5.59 Å, none at 6.82 Å and all at 6.91 Å", "energy_meV_per_magnetic_atom": 6.3}, {"order": "spins opposed in none of the Cu–Cu pairs at 5.33 Å, none at 5.59 Å, all at 6.82 Å and all at 6.91 Å", "energy_meV_per_magnetic_atom": 6.4}]}, "structure": {"cell": {"a": 5.588, "b": 5.335, "c": 6.82, "alpha": 112.93, "beta": 113.13, "gamma": 89.88}, "sites": [["Cu", "1a", 0, 0, 0], ["In", "1a", 0.5069, 0.4831, 0.9938], ["In", "1a", 0.7524, 0.2291, 0.4928], ["Se", "1a", 0.1344, 0.654, 0.7268], ["S", "1a", 0.3534, 0.3514, 0.2422], ["S", "1a", 0.6292, 0.0709, 0.7427], ["S", "1a", 0.9039, 0.8533, 0.2407]], "relaxed_in": "r²SCAN", "starting_structure": "a calculated one from the Open Quantum Materials Database"}, "ground_state": {"method": "r²SCAN", "program": "dft", "energy_above_hull_meV_per_atom": 96}, "notes_on_the_results": {"notes": ["By their coarse meshes of k-points, the list's energies can be several meV off.", "The polarisation is averaged over about 0.1 eV, and is negative since it favours the minority spin.", "DFT often gives a metal weak moments that the real one lacks, so this one's may not be real.", "This is the lowest state found from ten collinear starts. The list's distances and energies, per Cu, are from rougher runs with fewer k-points, on the structure relaxed from parallel spins. With the full k-points, and relaxed only where that promised a gain, the best other state lies 6.5 meV per Cu higher. The list leaves out further states, from +9.1 up.", "It isn't a half-metal: the majority spin has a gap of 1.54 eV, but the Fermi level lies 0.15 eV below it."]}}